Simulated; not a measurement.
{"formula": "Sr2ScGaO5", "space_group": "Ima2", "property": "point defect", "of": {"defect": "Sc vacancy"}, "method": {"name": "r²SCAN supercell at one k-point, searched from several starting structures in PBEsol, corrected for its size, and set against HSE06's band edges", "program": "VASP 6.6.1, with our DFT code for the band edges and the permittivity, and pydefect 0.10.1 for the correction", "known_error": "This sort of defect wasn't checked systematically, but donors' levels deeper than 0.1 eV were 0.4 eV from measured ones on average, and anion vacancies' 0.6 eV, and localised holes were up to 0.8 eV too deep; formation energies were 0.5 eV off for Schottky and Frenkel pairs, nearly all in halides, and a like calculation of neutral oxygen vacancies was 0.8 eV off."}, "notes": ["Charges from +3 to −3 were calculated, in a supercell of 90 atoms whose images lie 11.8 Å apart. There, at one mean-value k-point, away from Γ, VASP relaxed 59 defect structures with PBEsol, and then, with r²SCAN, the best at each charge that the defect held. A relaxation stops, often at its first step in the second functional, once it is predicted to gain under 4 meV more in the first or 8 meV in the second, and that gain is counted. One that runs out of steps may have up to 50 meV left. The size correction (after Kumagai and Oba) uses a static permittivity of 12 to 21 by axis.", "The remaining notes are on the crystal's structure and ground state.", "The gap in r²SCAN is typically 20 to 30% too narrow, by our tests."], "caution": "Some of these results are doubtful; see the notes after them.", "values": {"host_band_gap_eV": 4.5, "stable_charges": null, "transition_levels": [{"charges": "0/-1", "above_valence_band_eV": null, "below_conduction_band_eV": null}, {"charges": "-1/-2", "above_valence_band_eV": null, "below_conduction_band_eV": null}, {"charges": "-2/-3", "above_valence_band_eV": 1.74, "below_conduction_band_eV": 2.76, "kind": "hole localised at the defect"}], "formation_energy_with_fermi_level_at_valence_band_top_eV": {"+3": 2.35, "+2": 2.64, "+1": 3.37, "0": null, "-1": 5.73, "-2": 7.0, "-3": 8.74}, "formation_energy_with_fermi_level_in_mid_gap_eV": 1.98, "growth_for_these_energies": {"favours_the_defect": "most", "chemical_potentials_from_elements_at_0_K_eV": {"Sc": -8.4}, "in_equilibrium_with": ["O₂ gas at 1000 K and 1 bar", "solid Sr₄Ga₂O₇ (structure by analogy)"]}, "opposite_growth": {"chemical_potentials_from_elements_at_0_K_eV": {"Sc": -3.89}, "in_equilibrium_with": ["solid SrSc₂O₄ from the Materials Project", "solid SrO from the Materials Project", "solid SrGa₄ from the Materials Project"], "adds_to_formation_energy_eV": 4.52}, "unpaired_electrons": {"-1": null, "-2": 1, "-3": 0}, "capture_of_a_carrier": {"charge_before": -2, "captures": "electron", "zero_phonon_line_eV": 2.76, "relaxation_energy_eV": 1.22, "mean_phonon_energy_meV": 58, "huang_rhys_factor": 20.9, "classical_barrier_to_nonradiative_capture_eV": 0.49, "emission_peak_if_radiative_eV": 1.54, "emission_width_at_300_K_eV": 0.7}}, "structure": {"cell": {"a": 15.112, "b": 5.925, "c": 5.697}, "sites": [["Sr", "8c", 0.1116, 0.0205, 0], ["Sc", "4a", 0, 0, 0.4937], ["Ga", "4b", 0.25, 0.5722, 0.0238], ["O", "4b", 0.25, 0.6592, 0.3447], ["O", "8c", 0.012, 0.7465, 0.2459], ["O", "8c", 0.1441, 0.0663, 0.4721]], "relaxed_in": "r²SCAN", "starting_structure": "a calculated one from the Materials Project"}, "ground_state": {"method": "r²SCAN", "program": "our DFT code", "energy_above_hull_meV_per_atom": 0, "magnetic_order": "none"}, "notes_on_the_results": {"notes": ["Aligned by the mean electrostatic potential, HSE06's valence-band top lies 0.76 eV below r²SCAN's, and its conduction-band bottom 0.33 eV above r²SCAN's, whose gap is 3.41 eV with the supercell's settings. Unless it is said below, a deep level stays put while those edges move, so its depth changes by that edge's shift.", "The level (0/−1) isn't settled: at a charge of 0, its hole might trap itself in so polar a crystal, and no distortion that would trap it was calculated. Whatever that state's energy, the charges +1 and −1 cross 1.18 eV above the valence-band top and 3.33 eV below the conduction-band bottom, so the acceptor level is at least that deep. The level (−1/−2) isn't settled, since if the localised hole comes out too deep, it comes out too near the valence band. The crossing (−1/−3) doesn't depend on that, and lies 1.50 eV above the valence-band top. At the level (−2/−3) the hole is localised on a pair of O that were 2.88 Å apart. Its energy is taken from the orbital that it empties, in the distorted cell with that orbital filled, since r²SCAN would spread it out, and moves with the valence-band top from r²SCAN to HSE06.", "At a charge of −3, its 6 nearest O (at first 2.06 to 2.22 Å away) move by 0.1 to 0.3 Å outwards. At a charge of −1, its 6 nearest O (at first 2.06 to 2.22 Å away) move by up to 0.4 Å outwards and 0.3 Å inwards, and two O have formed a bond of 1.54 Å. At a charge of +1, its 6 nearest O (at first 2.06 to 2.22 Å away) move by up to 0.4 Å outwards and 0.3 Å inwards, and 4 atoms have between them formed 2 O–O bonds of 1.53 Å. At a charge of +2, with one unpaired electron and 88% of the atoms' spin on four O, its 6 nearest O (at first 2.06 to 2.22 Å away) move by up to 0.4 Å outwards and 0.4 Å inwards, and 4 atoms have between them formed 2 O–O bonds of 1.43 Å. At a charge of +3, with two unpaired electrons and 89% of the atoms' spin on four O, one O atom nearby moves 1.0 Å towards the site, and then has 1 O at 1.34 Å, while 3 other O atoms move 0.6 to 0.8 Å, and 4 atoms have between them formed 2 O–O bonds of 1.34 to 1.37 Å. At a charge of −2 the defect has the localised hole. It is shared by two O, which close from 2.88 to 2.55 Å and hold 51% and 27% of its orbital.", "At a charge of −2 the defect can capture an electron from the conduction-band bottom, which frees 2.76 eV. The atoms then move, by 2.9 amu^½ Å in mass-weighted distance, and give 1.22 eV to phonons, so the emission peaks at 1.54 eV. Of that relaxation, 0.41 eV is the correction for the cell's size, mostly for the ions' polarisation beyond it. The motion and its forces are only those within the cell. By the forces that set off that motion, the phonons' mean energy is 58 meV, and so the Huang–Rhys factor is 21. That makes the band 0.63 eV wide at half its height in the cold, and 0.70 eV at 300 K. The two states' parabolas cross 0.49 eV up, which is the classical barrier to capture without light. Any error in HSE06's gap passes into these energies. Stiff modes rule the phonons' mean energy, so the Huang–Rhys factor is a lower bound. The electron is taken from its band's edge, though by this method it first traps itself in this crystal, by perhaps 0.18 eV, which would lower the zero-phonon line by as much. In our tests in GaN, this method's emission peaks were 0.15 to 0.9 eV too low.", "At a charge of +3 and +1 at least one starting structure didn't settle, or rearranged the whole cell, and is left out. At a charge of −1 or above, the vacancy's holes can bond the anions around it in many ways. So further starting structures brought those anions together, or moved one towards the empty site. The most promising new structures, if any, were also relaxed in r²SCAN, and count where it finds them clearly lower. A still lower one isn't ruled out. The spin isn't settled, since with two unpaired electrons the charge of −1 lies only about 0.09 eV higher than with none.", "These further numbers aren't settled. A state at a charge of 0 isn't counted, since this method can't put a further, loosely held hole on the same footing as the trapped first one. If it is counted, then by r²SCAN's own states, at +3, +2, +1, 0, −1, −2 and −3, without the trapped one, (+1/0) lies 1.11 eV above the valence-band top, and (0/−1) lies 1.25 eV above the valence-band top.", "By this method a hole also traps itself in the perfect crystal, by 0.45 eV, so no more than the rest of its depth binds it to the defect. Whether a charge more positive than 0 is stable isn't known, since that turns on an energy that this method can't give.", "These numbers aren't settled, and are only for information. The charges that came out stable are +3, +2, +1, −1, −2 and −3. With the Fermi level at the valence-band top, the formation energy came out at 5.67 eV or less at a charge of 0. A bound isn't a run's energy, but that of the next charge with a weakly bound carrier added. Counted from the valence-band top, the runs put the level (+3/+2) at 0.29 eV, the level (+2/+1) at 0.73 eV, the level (+1/−1) at 1.18 eV and the level (−1/−2) at 1.27 eV.", "O₂ is taken as no richer than at 1000 K and 1 bar, and all else is at 0 K. With the Fermi level less than 1.59 eV below the conduction-band bottom its energy is below zero, so it would form until it had pushed the Fermi level back.", "The charge −2 is stable by only 0.24 eV, which is within this method's error, so it may not be stable at all. Each charge's spin was chosen at a k-point that splits degenerate levels, and in PBEsol unless another came close there, so a higher one may be the true one. Only the nearest neighbours are listed, so longer bonds may be left out. HSE06 often makes so wide a gap too narrow, by a few tenths of an eV or, in the widest, by over 2 eV, so levels may lie further from one edge or both than is given, and one just inside the true gap may be missed. The edges' error also passes into the formation energies of charged states, and of those with a shallow or localised carrier."]}, "run_times": {"this_property": ["Our DFT code, r²SCAN single point (18 atoms, 32 k-points): 11 s on 4 vCPUs (AMD EPYC).", "Our DFT code, HSE06 single point (18 atoms, 32 k-points): 54 s on 16 vCPUs (AMD EPYC).", "Our DFT code, r²SCAN single point with band energies (18 atoms, 75 k-points, bands at 4 k-points): 16 s on 4 vCPUs (AMD EPYC).", "Our DFT code, r²SCAN DFPT Γ-point phonons, permittivity and Born charges with their ground state (18 atoms, 32 k-points, further k-points of its own for the field's response): 6.7 min on 4 vCPUs (AMD EPYC 7R43).", "pydefect, finite-size charge corrections, 69 runs: 2 to 4 s each on 4 vCPUs, summing to 2.8 min.", "Its runs, timed or not, include those on the perfect crystal, and any on an element, but not those behind its hull of competing phases."]}}